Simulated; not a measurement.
{"formula": "Sr18Co12O35", "space_group": "P1", "property": "refractive index and optical absorption", "method": {"name": "r²SCAN+U by independent particles, moved to HSE06's gap, without excitons, local fields, phonons or spin–orbit coupling", "program": "dft", "known_error": "We have no test on magnets, and in our tests on 54 other crystals with direct gaps over 1.2 eV, it missed the refractive index measured below the gap by 3% on average."}, "notes": ["The onsets share the error of HSE06's gap. In our tests on 44 magnetic insulators of 3d metals, HSE06 missed the measured gap, mostly an edge of absorption, by 0.7 eV on average, and was usually too wide.", "Coordinates of k are in the reciprocal axes of the conventional cell.", "The remaining notes are on the crystal's structure and ground state.", "In our tests on oxides, the gap in r²SCAN with a U missed measured ones by 0.5 eV on average, and was about as often too wide as too narrow.", "r²SCAN+U can choose the wrong magnetic order, or give one to a crystal that really has none.", "With a U, an order of the d orbitals can distort a crystal far more than it really does."], "caution": "Some of these results are doubtful; see the notes after them.", "values": {"refractive_index_at_long_wavelengths": 2.1, "electronic_permittivity": 4.41, "refractive_index_at_589_nm": 2.23, "refractive_index_at_589_nm_by_polarisation": {"at 30° from c": 2.16, "at 60° from b": 2.21, "along a": 2.31}, "birefringence_at_long_wavelengths": 0.112, "birefringence_at_589_nm": 0.156, "abbe_number": null, "onset_of_direct_absorption_at_1_per_μm_eV": 2.72, "onset_above_band_gap_eV": 0.33, "onset_of_direct_absorption_at_10_per_μm_eV": 3.34, "direct_absorption_at_589_nm_per_μm": 0, "efficiency_of_an_ideal_solar_cell_0.5_μm_thick_by_direct_absorption_percent": 8.3}, "structure": {"cell": {"a": 7.645, "b": 11.918, "c": 11.923, "alpha": 118.84, "beta": 99.23, "gamma": 99.17}, "sites": [["Sr", "1a", 0, 0, 0], ["Sr", "1a", 0.0014, 0.6366, 0.3585], ["Sr", "1a", 0.1593, 0.9724, 0.6923], ["Sr", "1a", 0.1639, 0.3377, 0.3346], ["Sr", "1a", 0.1668, 0.1669, 0.527], ["Sr", "1a", 0.3182, 0.4733, 0.8344], ["Sr", "1a", 0.3265, 0.2919, 0.0352], ["Sr", "1a", 0.329, 0.6714, 0.649], ["Sr", "1a", 0.4907, 0.8054, 0.1654], ["Sr", "1a", 0.4958, 0.6364, 0.3592], ["Sr", "1a", 0.5016, 0.0032, 0.0016], ["Sr", "1a", 0.6705, 0.3341, 0.3354], ["Sr", "1a", 0.6718, 0.9733, 0.6915], ["Sr", "1a", 0.6804, 0.167, 0.5276], ["Sr", "1a", 0.8294, 0.6691, 0.6472], ["Sr", "1a", 0.8355, 0.4732, 0.8338], ["Sr", "1a", 0.8368, 0.2912, 0.0336], ["Sr", "1a", 0.9942, 0.8047, 0.1644], ["Co", "1a", 0.1645, 0.5532, 0.1056], ["Co", "1a", 0.167, 0.7464, 0.9184], ["Co", "1a", 0.3306, 0.8856, 0.4406], ["Co", "1a", 0.3331, 0.0845, 0.25], ["Co", "1a", 0.4966, 0.2162, 0.7725], ["Co", "1a", 0.4976, 0.4163, 0.5769], ["Co", "1a", 0.6662, 0.5444, 0.1213], ["Co", "1a", 0.6665, 0.7643, 0.9052], ["Co", "1a", 0.8308, 0.8827, 0.439], ["Co", "1a", 0.8322, 0.0814, 0.2452], ["Co", "1a", 0.9981, 0.2146, 0.7736], ["Co", "1a", 0.9989, 0.4143, 0.578], ["O", "1a", 0.003, 0.5212, 0.4826], ["O", "1a", 0.0048, 0.1179, 0.8808], ["O", "1a", 0.0074, 0.3337, 0.6958], ["O", "1a", 0.0693, 0.0614, 0.2626], ["O", "1a", 0.0687, 0.903, 0.4205], ["O", "1a", 0.1517, 0.6307, 0.9785], ["O", "1a", 0.1593, 0.8221, 0.813], ["O", "1a", 0.1613, 0.4511, 0.1955], ["O", "1a", 0.2496, 0.2412, 0.8007], ["O", "1a", 0.2523, 0.7421, 0.2657], ["O", "1a", 0.2526, 0.9091, 0.0947], ["O", "1a", 0.2543, 0.4409, 0.6072], ["O", "1a", 0.328, 0.7912, 0.534], ["O", "1a", 0.3327, 0.1737, 0.1518], ["O", "1a", 0.411, 0.0583, 0.5931], ["O", "1a", 0.4114, 0.2243, 0.4235], ["O", "1a", 0.4195, 0.5303, 0.0697], ["O", "1a", 0.4231, 0.7113, 0.8913], ["O", "1a", 0.498, 0.518, 0.4837], ["O", "1a", 0.501, 0.1352, 0.8776], ["O", "1a", 0.514, 0.3383, 0.7161], ["O", "1a", 0.5933, 0.903, 0.4228], ["O", "1a", 0.594, 0.0629, 0.2639], ["O", "1a", 0.6575, 0.8439, 0.8014], ["O", "1a", 0.6605, 0.4406, 0.2008], ["O", "1a", 0.7434, 0.7245, 0.251], ["O", "1a", 0.7435, 0.8946, 0.0853], ["O", "1a", 0.7688, 0.4393, 0.6052], ["O", "1a", 0.7714, 0.2391, 0.7997], ["O", "1a", 0.8272, 0.1696, 0.1443], ["O", "1a", 0.8309, 0.7843, 0.5297], ["O", "1a", 0.877, 0.7119, 0.8908], ["O", "1a", 0.8796, 0.5303, 0.069], ["O", "1a", 0.9175, 0.059, 0.6025], ["O", "1a", 0.9179, 0.2441, 0.4217]], "relaxed_in": "r²SCAN+U (U = 2.3 eV on Co)", "starting_structure": "a calculated one from the Materials Project"}, "ground_state": {"method": "r²SCAN+U", "program": "dft", "energy_above_hull_meV_per_atom": 18, "magnetic_order": "ferrimagnetic", "kind_of_order_is_decided_in_this_method": false}, "notes_on_the_results": {"notes": ["Every transition is moved up by 1.22 eV, which makes the least direct gap 2.39 eV, as in HSE06. That is also its band gap. The calculated cell is nearly 2 copies of a smaller one, whose bands it folds together, so the least direct gap here may be an indirect gap of that smaller cell.", "The transition across r²SCAN+U's least direct gap, at the zone-boundary point k = (0.5, 0.5, −0.5) in this cell's folded zone, is forbidden or nearly so: its Kane energy 2|p|²/m is under 0.01 eV. The first transition at that point whose mean Kane energy is 1 eV or more lies 2.00 eV higher.", "Direct absorption that is under 1 per μm, but can still matter in a thick piece, begins at the least direct gap of 2.39 eV.", "Some polarisation reaches 1 per μm at 2.66 eV, and at 2.85 eV all of them do, a spread of 0.19 eV. The first polarisation lies at 29° from c and the last at 55° from c, 85° apart.", "Up to 9 eV, the mean ε₂, smoothed by 0.1 eV, has a peak of 4.2 at 4.0 eV.", "The mean index rises by 0.1438 from 656 to 486 nm, for an Abbe number of 8.5, which doesn't count, since the crystal absorbs at or near those wavelengths.", "Sunlight (AM1.5G) offers 7.6 mA/cm² above the band gap of 2.39 eV, of which a film 500 nm thick on a mirror, with no reflection at its front, absorbs 4.3. With only the radiative loss of a perfect absorber with that gap, a film's efficiency would be 8.3%. That is as uncertain as the absorption near the edge.", "The shift exceeds the gap that it corrects, so the strength of the absorption near the edge is uncertain. Where that absorption is strong, the index is uncertain too, even at long wavelengths. In a magnet one shift for all transitions is crude, and those within an ion's own shell, which colour many such crystals, are missing.", "The remaining notes are on the crystal's structure and ground state.", "The crystal's relaxation began in space group Cm with 65 atoms in the primitive cell, and didn't keep that symmetry.", "The magnetic order is undecided, since the lowest states are too close to rank with confidence. Its opposed Co moments are equal, as in an antiferromagnet, and it counts as ferrimagnetic only because no symmetry relates their sites.", "Against the structure on which the magnetic orders were first compared, the lowest one's relaxation shifts atoms by up to 0.19 Å."]}, "run_times": {"this_property": ["HSE06 single point with band energies (65 atoms, 8 k-points, bands at 2 k-points, spin-polarised): 4.9 min on 32 vCPUs (AMD EPYC).", "r²SCAN+U single point with independent-particle optics (65 atoms, 45 k-points, 640 bands, k·p interpolation between the k-points, spin-polarised): 18 min on 32 vCPUs (Intel Xeon).", "r²SCAN+U single point with independent-particle optics (65 atoms, 45 k-points, 1 k-point for the optics, 232 empty bands, spin-polarised): 2.3 h on 16 vCPUs (Intel Xeon).", "Together these used 49 vCPU-hours."]}}